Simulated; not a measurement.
{"formula": "Tb2SnI2", "space_group": "R-3m", "property": "effective masses", "method": {"name": "r²SCAN+rVV10 without spin–orbit coupling or phonons, as the bare bands' conductivity masses, averaged over each edge's carriers at 300 K", "program": "Our DFT code and BoltzTraP2 26.3.1", "known_error": "Our tests don't cover masses that fail their checks, or that are from a gap under 0.1 eV."}, "notes": ["Values are capped at 50 mₑ. A heavier mass is only rough, and the interpolation's noise can make it far too light.", "The remaining notes are on the crystal's structure and ground state.", "Tb is calculated as trivalent, with its 4f electrons held in the core, so their moment and levels are left out. Its PAW file is pslibrary's, regenerated with an added f projector that was set by agreement with VASP.", "The ground state's values with spin–orbit coupling are our DFT code's without it, plus the changes that VASP finds in r²SCAN, since our DFT code can't add it with our PAW files that hold 4f electrons in the core."], "caution": "Some of these results are doubtful; see the notes after them.", "values": {"electron_mass_mₑ": null, "hole_mass_mₑ": null}, "structure": {"cell": {"a": 4.362, "c": 31.856}, "sites": [["Tb", "6c", 0, 0, 0.3865], ["Sn", "3a", 0, 0, 0], ["I", "6c", 0, 0, 0.2197]], "relaxed_in": "r²SCAN+rVV10", "starting_structure": "a calculated one, made by putting other elements into a structure from the Materials Project or the Crystallography Open Database and relaxing it with the learned potential PET-OMat"}, "ground_state": {"method": "r²SCAN+rVV10", "program": "our DFT code", "energy_above_hull_meV_per_atom": 0, "magnetic_order_without_4f_moments": "none"}, "notes_on_the_results": {"notes": ["Carrier masses, by BoltzTraP2 on our DFT code's bands in r²SCAN+rVV10 without spin–orbit coupling, whose gap is 0.08 eV. They are averaged over the carriers in all of a band edge's valleys at 300 K, with one relaxation time. Below, k is in the reciprocal axes of the conventional cell. The figures in these notes are only a guide, and aren't given as values.", "Electrons, whose edge lies at the zone-boundary point k = (0.5, 0, 0.5): 0.20 mₑ in the ab plane and 58 along c, with a harmonic mean of 0.30. Their density-of-states mass, with all bands and valleys, is 2.16 mₑ. At the edge's own wavevector, the next band lies 1.95 eV higher. Among the states within 0.1 eV of the edge, that vertical distance falls to about 1.87 eV.", "Holes, whose edge lies at Γ: 0.48 mₑ in the ab plane and 6.34 along c, with a harmonic mean of 0.70. Their density-of-states mass, with all bands and valleys, is 1.54 mₑ. Two bands meet at the edge, to within 5 meV.", "With a gap under 0.1 eV the masses are unsure, since a slight error in the levels could close it, or change a light mass greatly.", "The remaining notes are on the crystal's structure and ground state.", "In r²SCAN+rVV10, a gap as narrow as this crystal's is often half the real one, or less."]}, "run_times": {"this_property": ["Our DFT code, r²SCAN+rVV10 single point with band energies (5 atoms, 338 k-points, bands at 48 k-points): 14 s on 4 vCPUs (Intel Xeon).", "Our DFT code, r²SCAN+rVV10 single point with band energies, 5 runs (5 atoms, 338 k-points): from 10 s (bands at 200 k-points) to 15 s (bands at 320 k-points) on 16 vCPUs (Intel Xeon), summing to 61 s.", "BoltzTraP2, band interpolation and Boltzmann transport (5 atoms, 3 bands, 721 irreducible k-points): 36 s on 4 vCPUs (AMD EPYC).", "Together these used 20 vCPU-minutes."]}}